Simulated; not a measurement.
{"formula": "Rb2Co2O3", "space_group": "Pnma", "property": "refractive index and optical absorption", "method": {"name": "r²SCAN+U by independent particles, moved to HSE06's gap, without excitons, local fields, phonons or spin–orbit coupling", "program": "dft", "known_error": "We have no test on magnets, and in our tests on 54 other crystals with direct gaps over 1.2 eV, it missed the refractive index measured below the gap by 3% on average."}, "notes": ["In a magnet one shift for all transitions is crude, and those within an ion's own shell, which colour many such crystals, are missing.", "The onsets share the error of HSE06's gap. In our tests on 44 magnetic insulators of 3d metals, HSE06 missed the measured gap, mostly an edge of absorption, by 0.7 eV on average, and was usually too wide.", "The remaining notes are on the crystal's structure and ground state.", "In our tests on oxides, the gap in r²SCAN with a U missed measured ones by 0.5 eV on average, and was about as often too wide as too narrow.", "r²SCAN+U can choose the wrong magnetic order, or give one to a crystal that really has none."], "caution": "The crystal's structure or ground state is in some doubt; see the notes after the results.", "values": {"refractive_index_at_long_wavelengths": 1.79, "electronic_permittivity": 3.22, "refractive_index_at_589_nm": 1.86, "refractive_index_at_589_nm_by_polarisation": {"along a": 1.81, "along b": 1.89, "along c": 1.86}, "birefringence_at_long_wavelengths": 0.062, "birefringence_at_589_nm": 0.08, "abbe_number": 16, "onset_of_direct_absorption_at_1_per_μm_eV": 3.48, "onset_above_band_gap_eV": 0.69, "onset_of_direct_absorption_at_10_per_μm_eV": 4.11, "direct_absorption_at_589_nm_per_μm": 0, "efficiency_of_an_ideal_solar_cell_0.5_μm_thick_by_direct_absorption_percent": 1.8}, "structure": {"cell": {"a": 11.846, "b": 6.072, "c": 7.937}, "sites": [["Rb", "4c", 0.0607, 0.25, 0.1232], ["Rb", "4c", 0.38, 0.25, 0.9985], ["Co", "4c", 0.1473, 0.25, 0.7251], ["Co", "4c", 0.2674, 0.25, 0.4053], ["O", "4c", 0.1236, 0.25, 0.4862], ["O", "8d", 0.1448, -0.0103, 0.8385]], "relaxed_in": "r²SCAN+U (U = 2.3 eV on Co)", "starting_structure": "a measured one from the Crystallography Open Database"}, "ground_state": {"method": "r²SCAN+U", "program": "dft", "energy_above_hull_meV_per_atom": 17, "magnetic_order": "ferrimagnetic"}, "notes_on_the_results": {"notes": ["Every transition is moved up by 0.97 eV, which makes the least direct gap 2.79 eV, as in HSE06. That is also its band gap.", "The transition across r²SCAN+U's least direct gap, at Γ, is weak: its Kane energy 2|p|²/m is 0.02 eV, as a mean over polarisations (0.00 along a, 0.00 along b and 0.05 along c). That is summed over the 2 transitions within about 0.03 eV of the lowest. The first transition at that point whose mean Kane energy is 1 eV or more lies 1.31 eV higher.", "Direct absorption that is under 1 per μm, but can still matter in a thick piece, begins at the least direct gap of 2.79 eV.", "Some polarisation reaches 1 per μm at 3.45 eV, and at 3.56 eV all of them do, a spread of 0.11 eV. By axis, it is first reached at 3.50 eV along a, 3.56 eV along b and 3.45 eV along c.", "Up to 10 eV, the mean ε₂, smoothed by 0.1 eV, has peaks of 3.2 at 4.8 eV, 2.6 at 6.1 eV, 2.3 at 7.0 eV and 2.0 at 9.8 eV.", "Sunlight (AM1.5G) offers 3.2 mA/cm² above the band gap of 2.79 eV, of which a film 500 nm thick on a mirror, with no reflection at its front, absorbs 0.8. With only the radiative loss of a perfect absorber with that gap, a film's efficiency would be 1.8%.", "The remaining notes are on the crystal's structure and ground state.", "Learned potentials relaxed some other structures of this formula and put them higher, and DFT didn't calculate them, so one may still be lower.", "Its opposed Co moments are equal, as in an antiferromagnet, and it counts as ferrimagnetic only because no symmetry relates their sites."]}, "run_times": {"this_property": ["HSE06 single point with band energies (28 atoms, 18 k-points, bands at 7 k-points, spin-polarised): 70 s on 32 vCPUs (AMD EPYC).", "r²SCAN+U single point with independent-particle optics (28 atoms, 72 k-points, 36-point k-mesh for the optics, 289 bands, k·p interpolation between the k-points, spin-polarised): 2.5 min on 16 vCPUs (AMD EPYC).", "r²SCAN+U single point with independent-particle optics (28 atoms, 72 k-points, 1 k-point for the optics, 85 empty bands, spin-polarised): 99 s on 16 vCPUs (AMD EPYC).", "Together these used 1.7 vCPU-hours."]}}